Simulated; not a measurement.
{"formula": "Li4ZrRuO6", "space_group": "C2", "property": "relaxed structure and formation energy", "method": {"name": "r²SCAN", "program": "dft", "known_error": "On oxides and halides in our tests, it missed measured formation enthalpies by 0.07 eV per atom and volumes by 1% on average. Its competing phases and elements may have used any of our builds. Put on one zero, their energies agreed within 0.13 meV per atom in nine of ten, but about one magnetic run in fifty ended in another state."}, "notes": ["A learned potential took the relaxation's first steps, and DFT finished it. No distortion of lower symmetry was looked for, except any that an order of spins or orbitals brings, so the crystal may be unstable against one.", "The hull is built from a list of measured and predicted phases of these elements, in the same method. Most of those were relaxed by a learned potential and then loosely by DFT, which in a few left the potential's cell as it was.", "In our tests the cohesive energies of 22 transition metals missed by 0.4 eV per atom on average, and a compound carries its elements' errors in proportion.", "A label such as Li1 counts that element's sites, in the structure's order.", "The formation energy is relative to bcc Li, ω-Zr (lower in r²SCAN than its usual form), hcp Ru and O₂ molecules.", "Our list of phases has no other structure of this formula, so none was compared.", "Its gap is called direct or indirect in the zone of the magnetic cell, which is twice as large as the crystal's primitive cell and folds its bands.", "The calculation leaves out spin–orbit coupling, which is strong on Ru, and can change or remove the moments, and with them the order and any gap.", "r²SCAN can choose the wrong magnetic order, or give one to a crystal that really has none."], "caution": "Some of these results are doubtful; see the notes after them.", "values": {"formation_energy_eV_per_atom": -2.304, "energy_above_hull_meV_per_atom": 34, "cohesive_energy_eV_per_atom": 5.25, "band_gap_eV": 0.3, "gap_is_direct": true, "least_direct_gap_eV": 0.3, "density_g_per_cm3": 4.57, "volume_Å3_per_atom": 9.57, "magnetic_order": "antiferromagnetic", "kind_of_order_is_decided_in_this_method": true, "net_moment_μB_per_formula_unit": 0.0, "dimensions_of_bonding": 3, "is_polar": true, "nearest_neighbours_Å": {"Ru–O": 1.99, "Li–O": 2.03, "Zr–O": 2.09}, "neighbours": {"Li1, Li2 and Li4": "6 O at 2.06 to 2.23 Å [LiO₆ octahedron, angles 83 to 102°]", "Li3": "6 O (2 at 2.03, 2 at 2.10 and 2 at 2.39 Å) [LiO₆ octahedron, uneven bonds, angles 82 to 98°]", "Zr": "6 O (2 at 2.09, 2 at 2.10 and 2 at 2.11 Å) [ZrO₆ octahedron, angles 84 to 93°]", "Ru": "6 O (2 at 1.99, 2 at 2.03 and 2 at 2.04 Å) [RuO₆ octahedron]", "O1 and O3": "4 Li at 2.03 to 2.23 Å, 1 Ru at 2.03 to 2.04 Å and 1 Zr at 2.09 to 2.10 Å", "O2": "1 Ru at 1.99 Å, 1 Zr at 2.11 Å and 4 Li at 2.13 to 2.39 Å"}, "shortest_distances_of_other_pairs_Å": {"Li–Li": 2.82, "Li–Ru": 2.91, "Zr–Ru": 2.99, "Li–Zr": 2.99}, "lowest_mixture_of_other_formulas": [{"formula": "Li2RuO3", "space_group": "C2/m", "share_of_atoms": 0.5, "formation_energy_eV_per_atom": -1.718, "structure_is_from": "OQMD"}, {"formula": "Li2ZrO3", "space_group": "C2/c", "share_of_atoms": 0.5, "formation_energy_eV_per_atom": -2.957, "structure_is_from": "the Materials Project"}], "energy_above_that_mixture_meV_per_atom": 34}, "structure": {"cell": {"a": 5.201, "b": 9.023, "c": 5.179, "beta": 109.11}, "sites": [["Li", "2a", 0, 0, 0], ["Li", "2a", 0, 0.3145, 0], ["Li", "2a", 0, 0.6872, 0], ["Li", "2b", 0, 0.1666, 0.5], ["Zr", "2b", 0, 0.4977, 0.5], ["Ru", "2b", 0, 0.8347, 0.5], ["O", "4c", 0.2458, 0.8349, 0.2629], ["O", "4c", 0.2414, 0.9863, 0.7389], ["O", "4c", 0.2306, 0.6714, 0.7356]], "relaxed_in": "r²SCAN", "before_relaxation": {"source": "a calculated one from the Open Quantum Materials Database", "space_group": "C2", "cell": {"a": 5.194, "b": 8.918, "c": 5.189, "beta": 108.86}, "sites": [["Li", "2a", 0, 0, 0], ["Li", "2a", 0, 0.3151, 0], ["Li", "2a", 0, 0.6732, 0], ["Li", "2b", 0, 0.1593, 0.5], ["Zr", "2b", 0, 0.5035, 0.5], ["Ru", "2b", 0, 0.8229, 0.5], ["O", "4c", 0.2387, 0.8276, 0.2699], ["O", "4c", 0.2446, 0.9851, 0.7396], ["O", "4c", 0.2467, 0.6646, 0.7554]]}}, "notes_on_the_results": {"notes": ["Through their 6 O, Li1 to Li3 each share edges with 8 Li, 2 Zr and 2 Ru, and corners with 2 Li (Li–O–Li 174 to 176°), 2 Zr and 2 Ru. Through its 6 O, Li4 shares edges with 6 Li, 3 Zr and 3 Ru, and corners with 6 Li (Li–O–Li 174 to 176°). Through its 6 O, Zr shares edges with 9 Li and 3 Ru, and corners with 6 Li. Through its 6 O, Ru shares edges with 9 Li and 3 Zr, and corners with 6 Li.", "Without a U, the gap in r²SCAN of a compound with moments on an open d shell can be several times too narrow."]}, "run_times": {"relaxation_and_ground_state": ["The learned potential PET-MAD, first guess at the structure, which DFT may not use (12 atoms): 15 s on 4 vCPUs (AMD EPYC).", "r²SCAN single point, 2 runs (12 atoms): 23 s (294 k-points, light settings) and 24 s (100 k-points, spin-polarised) on 4 vCPUs (Intel Xeon).", "r²SCAN single point, 13 runs (spin-polarised): from 7 s (12 atoms, 288 k-points, light settings) to 57 s (24 atoms, 432 k-points) on 16 vCPUs, summing to 5.8 min.", "r²SCAN relaxation (12 atoms, 7×7×7 k-mesh, spin-polarised, 7 steps): 37 s on 16 vCPUs (Intel Xeon).", "r²SCAN single point with band energies, 2 runs (24 atoms, 432 k-points, spin-polarised): 97 s (bands at 5 k-points) and 1.9 min (bands at 159 k-points) on 16 vCPUs (Intel Xeon).", "Together these used 2.7 vCPU-hours."]}}